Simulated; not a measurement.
{"formula": "HgCr2Se4", "space_group": "Fd-3m", "property": "relaxed structure and ground state", "method": {"name": "SCAN", "program": "VASP 6.6.1", "in_general": "The crystal is relaxed with density functional theory in VASP, a plane-wave PAW code, using SCAN, a meta-GGA functional, with spin. DFT starts from a learned potential's guess (PET-MAD or PET-OMat) where that lies near the starting structure, and from the starting structure too where the guess goes far. A few collinear magnetic orders are tried wherever a moment survives, and the relaxation keeps the starting symmetry unless such an order lowers it. All this is at 0 K, for perfectly ordered crystals, without zero-point energy, spin–orbit coupling, a Hubbard U or long-range dispersion forces. VASP gives the energies, forces and stresses, and our own optimiser moves the atoms and the cell, with the stress corrected for the finite cutoff.", "caveats": ["The ground state's runs didn't search the filling of the open d or f shell, so a state of lower energy, perhaps with a gap, may have been missed."]}, "structure": {"origin_choice": 2, "cell": {"a": 10.787}, "sites": [["Hg", "8a", 0.125, 0.125, 0.125], ["Cr", "16d", 0.5, 0.5, 0.5], ["Se", "32e", 0.2652, 0.2652, 0.2652]], "relaxed_in": "SCAN", "starting_structure": "a calculated one from the Materials Project", "before_relaxation": {"space_group": "Fd-3m", "origin_choice": 2, "cell": {"a": 10.838}, "sites": [["Hg", "8a", 0.125, 0.125, 0.125], ["Cr", "16d", 0.5, 0.5, 0.5], ["Se", "32e", 0.2655, 0.2655, 0.2655]]}}, "values": {"volume_Å3_per_atom": 22.41, "density_g_per_cm3": 6.57, "formation_energy_eV_per_atom": -0.671, "band_gap_eV": 0.0, "magnetic_order": "ferromagnetic", "net_spin_moment_μB_per_formula_unit": 6.0, "largest_atomic_spin_moment_μB": 2.86}, "notes_on_the_results": {"notes": ["Relaxed HgCr₂Se₄: space group Fd-3m, 14 atoms in the primitive cell, 22.41 Å³ per atom, 6.57 g/cm³", "Neighbours: Hg has 4 Se at 2.62 Å [HgSe₄ tetrahedron]. Cr has 6 Se at 2.54 Å [CrSe₆ octahedron, angles 82 to 98°]. Se has 3 Cr at 2.54 Å and 1 Hg at 2.62 Å. The shortest Cr–Cr distance is 3.81 Å.", "Formation energy: −0.671 eV per atom, from simple cubic Hg (space group Pm-3m; SCAN puts this form 1 meV per atom lower than α-Hg), antiferromagnetic bcc Cr (space group Im-3m) and trigonal Se (space group P3_121).", "Magnetism: ferromagnetic, with a net moment of 6.00 μB per formula unit (μ₀M = 0.445 T). The moments within atomic spheres, whose radii are about 0.4 of each atom's shortest bond and so grow with it, are Cr 2.86, Se −0.07 μB.", "This is the lowest state found from six collinear starts. On the structure relaxed from parallel spins, rougher runs with fewer k-points give the states these energies in meV per Cr, by the share of Cr–Cr pairs that are opposed: parallel, 0; 1/4 at 3.81 Å and half at 6.61 Å, +12.8; 1/3 at 3.81 Å and 2/3 at 6.61 Å, +17.9; 2/3 at 3.81 Å and 1/3 at 6.61 Å, +44. With the full k-points, and relaxed only where that promised a gain, the best other state lies 14.7 meV per Cr higher. The gap depends on that small lead: on the k-points of the final runs in SCAN, the opposed order at +14.7 meV per Cr has a gap of about 0.6 eV, where this one has none. The list leaves out further states, from +49 up.", "Band gap (SCAN): none, as the valence and conduction bands overlap, by at least 0.10 eV. The density of states at the Fermi level, averaged over about 0.1 eV, is under 0.02 per eV per atom. It is a half-metal: the majority spin has a gap of 0.84 eV, with the Fermi level 0.11 eV above the gap's lower edge."]}, "run_times": {"this_calculation": ["VASP, SCAN single point, 5 runs (14 atoms, light settings): from 6.0 min (16 k-points, spin-polarised) to 13 min (128 k-points, spin-polarised) on 4 vCPUs (AMD EPYC), summing to 46 min.", "VASP, SCAN single point, 6 runs (spin-polarised): from 7.7 min (14 atoms, 5×5×5 k-mesh, light settings) to 41 min (28 atoms, 108 k-points) on 16 vCPUs, summing to 1.7 h.", "The learned potential PET-OMat, finite-difference Hessian to precondition DFT's relaxation (14 atoms): 6 s on 4 vCPUs (Intel Xeon).", "VASP, SCAN relaxation (14 atoms, 4×4×4 k-mesh, spin-polarised, 4 steps): 31 min on 16 vCPUs (Intel Xeon).", "VASP, SCAN single point with band energies (14 atoms, 6×6×6 k-mesh, bands at 111 k-points, spin-polarised): 50 min on 16 vCPUs (AMD EPYC).", "Together these used 52 vCPU-hours."]}}